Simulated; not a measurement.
{"formula": "Sc4PdGaAl2", "space_group": "R-3m", "property": "plasma frequency and Fermi velocity", "method": {"name": "r²SCAN", "program": "The DFT code and BoltzTraP2 26.3.1", "known_error": "In our tests on 28 metals, its plasma frequencies missed the measured ones by 13% in the median and were mostly too high, most of all in the magnets Fe and FeSn, at 1.7 and 2.6 times the measured."}, "notes": ["BoltzTraP2 interpolated the bands from 1030 irreducible k-points. The sums over the Fermi surface are at 300 K, without spin–orbit coupling. The plasma frequency is Drude's, unscreened. All electrons are taken to have one mean free path λ, which isn't calculated. Correlations that make electrons heavier are left out."], "values": {"plasma_frequency_eV": 3.33, "rms_fermi_velocity_1e5_m_per_s": 3.89, "resistivity_times_mean_free_path_1e-16_ohm_m2": 17.9, "lowest_plasma_frequency_eV": 3.03, "highest_plasma_frequency_eV": 3.47, "resistivity_times_mean_free_path_along_best_axis_1e-16_ohm_m2": 16.5, "resistivity_times_mean_free_path_along_worst_axis_1e-16_ohm_m2": 21.6}, "structure": {"cell": {"a": 4.747, "c": 23.27}, "sites": [["Sc", "6c", 0, 0, 0.1245], ["Sc", "6c", 0, 0, 0.3747], ["Pd", "3a", 0, 0, 0], ["Ga", "3b", 0, 0, 0.5], ["Al", "6c", 0, 0, 0.2515]], "relaxed_in": "r²SCAN", "starting_structure": "a calculated one from the Alexandria database"}, "ground_state": {"method": "r²SCAN", "program": "dft", "energy_above_hull_meV_per_atom": 84, "magnetic_order": "none"}, "notes_on_the_results": {"notes": ["The plasma frequency is 3.47 eV in the ab plane and 3.03 along c, with a root mean square of 3.33. On their own k-mesh, these sums have 0.53 states per eV and atom at the Fermi level.", "The resistivity times λ is 16.5 × 10⁻¹⁶ Ω m² in the ab plane and 21.6 along c, with a harmonic mean of 17.9."]}, "run_times": {"this_property": ["r²SCAN single point with band energies, 2 runs (8 atoms, 338 k-points): 14 s (bands at 58 k-points) and 15 s (bands at 144 k-points) on 4 vCPUs (AMD EPYC).", "r²SCAN single point with band energies, 5 runs (8 atoms, 338 k-points): from 11 s (bands at 320 k-points) to 19 s (bands at 1,030 k-points) on 16 vCPUs (AMD EPYC), summing to 75 s.", "BoltzTraP2, band interpolation and Boltzmann transport, 4 runs (8 atoms, 6 bands): from 3 s (58 irreducible k-points) to 7 s (1,030 irreducible k-points) on 4 vCPUs (AMD EPYC), summing to 17 s.", "Together these used 23 vCPU-minutes."]}}